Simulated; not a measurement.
{"material": "amorphous B₅₂H₂₃N₁₅Si₁₀ at 2.345 g/cm³", "family": "covalent amorphous films", "design": {"base": "B", "second": "Si", "second_percent": 10, "third": "H", "third_percent": 23, "fourth": "N", "fourth_percent": 15, "packing": 96}, "nominal_atomic_percent": {"B": 52.0, "H": 23.0, "N": 15.0, "Si": 10.0}, "method": "One cell of this glass, which learned potentials quenched from the melt and DFT then relaxed. One cell's values scatter about the glass's. Springs hindered gas molecules from forming while it was hot, and where there is Si they also hinder any O from bonding to C or H. The density is an input. So fast a quench leaves far more dangling bonds than a real film has, and the composition may really crystallise or unmix. VASP then calculated the cells in r²SCAN+rVV10 at one k-point, without spin. A cell counts as relaxed if no force is over 0.15 eV/Å. A learned potential proposes how the ions follow a strain or a field, and directions in which it slides are pinned. That can leave one cell's modulus a fifth too high. The moduli are Voigt's averages, an upper bound. Neighbours are counted within 0.4 Å of the sum of their covalent radii but not across four-membered rings, and their means are over the atoms other than hydrogen. The mean bond length averages each kind of bond's median, and leaves out bonds to hydrogen. The formation energy is from the elements' crystals and molecules, whose runs had their own cutoff and k-meshes, with no correction. The electrons' responses are plain r²SCAN's. The spectrum is of independent electrons on a finer mesh, with the empty bands raised by HSE06's shift. The index is at 633 nm, from ε∞ in a finite field, with that spectrum's dispersion. A defect's absorption can pull a cell's index below √ε∞.", "check_against_measurements": {"summary": "Against measurements on deposited films, at their measured densities, this method's mean error, and its root-mean-square error in a change, were: Young's modulus 15% high and 31% (9 cases, and 4 with no value); index 31% high and 76% (10 cases, and 7 with no value); dielectric constant κ 4% low and 23% (13 cases, and 1 with no value). Over amorphous materials of all sorts, they were 1% high and 2% for 50 bond lengths, and 1% high and 13% for 53 coordination numbers. The index did no better than predicting no change. No formation energy or thermal conductivity was compared.", "properties": {"Young's modulus": {"bar": "missed, with an error in a change of 31%, against a bar of 22% and 143% for predicting no change", "least_change_taken_as_resolved": "37%"}, "dielectric constant κ": {"bar": "missed, with an error in a change of 23%, against a bar of 15% and 40% for predicting no change", "least_change_taken_as_resolved": "27%"}, "mean bond length": {"bar": "missed, with an error in a change of 2.7% among films, against a bar of 2% and 22% for predicting no change", "least_change_taken_as_resolved": "4%"}, "mean coordination number": {"bar": "missed, with an error in a change of 13% (15% among films), against a bar of 10% and 69% for predicting no change", "least_change_taken_as_resolved": "17%"}}, "failed": {"refractive index": "an error in a change of 76%, against a bar of 3.5% and 18% for predicting no change"}}, "atoms_in_the_cell": {"B": 62, "H": 28, "N": 18, "Si": 12}, "density_g_per_cm3": 2.345, "youngs_modulus_gpa": 225.715, "mean_coordination": 4.826, "mean_bond_length_angstrom": 1.753, "formation_energy_ev_per_atom": -0.139, "pressure_gpa": 9.551, "static_dielectric_constant": 10.317, "refractive_index": 2.935, "bulk_modulus_gpa": 157.076, "shear_modulus_gpa": 89.534, "electronic_dielectric_constant": 7.216, "hse06_gap_between_levels_at_gamma_ev": 1.27, "failures": [], "structure_from_the_learned_potential": {"cubic_cell_side_angstrom": 9.697, "positions_angstrom": {"B": [[4.705, 5.335, 4.152], [3.394, 9.311, 3.974], [6.081, 3.803, 0.186], [2.661, 2.445, 0.4], [2.69, 4.983, 1.774], [5.449, 1.446, 4.908], [3.414, 3.368, 1.744], [4.923, 6.645, 1.502], [9.65, 5.877, 2.857], [1.478, 4.949, 0.552], [3.169, 6.579, 2.136], [5.789, 0.689, 6.531], [0.703, 3.093, 2.412], [4.518, 1.872, 6.256], [4.663, 8.192, 4.307], [8.857, 9.266, 3.421], [8.252, 7.24, 7.302], [1.359, 9.427, 8.962], [9.421, 8.091, 6.588], [2.476, 9.649, 5.37], [6.236, 5.109, 1.351], [2.973, 4.149, 0.25], [2.188, 3.78, 2.857], [0.964, 4.76, 2.18], [6.585, 1.28, 1.499], [0.944, 2.288, 0.876], [3.112, 8.098, 5.099], [8.335, 1.781, 3.326], [4.523, 6.931, 3.199], [4.79, 0.437, 3.716], [2.768, 7.142, 9.198], [7.798, 9.181, 1.144], [4.437, 6.751, 9.314], [6.578, 7.403, 7.206], [5.906, 2.145, 0.098], [0.899, 9.456, 5.164], [5.694, 6.276, 8.215], [5.909, 8.175, 5.71], [4.352, 7.664, 6.044], [2.725, 8.764, 0.038], [1.427, 3.484, 9.361], [3.014, 1.071, 6.489], [1.815, 6.6, 7.964], [2.128, 7.489, 1.114], [5.33, 6.387, 6.436], [6.711, 4.499, 5.525], [3.218, 8.919, 6.812], [6.647, 5.155, 9.249], [1.326, 8.998, 0.919], [5.083, 8.827, 7.144], [2.902, 4.817, 4.578], [3.611, 1.286, 4.768], [4.345, 0.667, 7.455], [2.24, 8.261, 7.999], [2.167, 2.207, 2.08], [9.084, 6.49, 5.852], [5.525, 7.91, 8.536], [0.239, 3.855, 0.944], [9.534, 2.819, 7.512], [3.057, 6.26, 3.814], [1.237, 6.375, 9.586], [5.783, 5.886, 2.79]], "H": [[7.956, 3.268, 8.709], [5.943, 0.407, 4.245], [2.144, 1.727, 6.932], [8.359, 6.742, 4.945], [5.397, 1.875, 1.222], [2.864, 9.205, 2.933], [1.169, 0.077, 1.758], [0.5, 2.019, 4.106], [9.068, 2.376, 9.492], [6.342, 8.395, 9.291], [1.158, 0.813, 8.534], [7.718, 2.964, 1.758], [1.204, 8.822, 3.251], [7.04, 4.058, 6.596], [0.272, 6.371, 3.873], [2.35, 7.15, 4.643], [6.763, 6.554, 3.373], [2.336, 3.712, 4.072], [4.5, 3.155, 2.139], [0.442, 7.331, 5.763], [0.237, 1.377, 0.702], [8.818, 4.14, 0.662], [3.064, 2.154, 4.226], [4.387, 4.243, 3.724], [6.043, 2.374, 4.474], [4.763, 0.877, 2.634], [2.347, 1.203, 2.622], [6.851, 8.41, 5.026]], "N": [[2.798, 4.417, 5.947], [7.568, 2.06, 2.194], [0.109, 5.153, 5.854], [8.631, 8.631, 2.149], [7.582, 4.357, 4.424], [9.564, 2.665, 3.617], [8.143, 9.446, 9.459], [7.135, 0.903, 7.024], [9.571, 9.446, 6.207], [6.467, 9.556, 1.562], [3.938, 9.464, 0.498], [9.431, 6.933, 0.019], [0.467, 9.026, 3.915], [9.146, 2.515, 6.148], [5.374, 5.125, 5.535], [0.934, 3.602, 7.949], [8.552, 2.413, 8.606], [8.111, 0.645, 4.185]], "Si": [[4.073, 1.26, 9.306], [9.114, 3.818, 5.037], [7.326, 1.107, 8.711], [5.262, 8.515, 0.905], [7.731, 5.296, 2.907], [8.404, 0.945, 5.896], [1.468, 4.948, 6.933], [4.554, 4.64, 8.776], [4.314, 3.869, 6.583], [9.379, 8.431, 8.768], [8.328, 5.971, 8.711], [0.073, 7.357, 1.678]]}}, "structure_relaxed_by_dft": {"cubic_cell_side_angstrom": 9.697, "positions_angstrom": {"B": [[4.934, 5.232, 3.993], [3.397, 9.247, 3.946], [5.991, 3.829, 0.385], [2.663, 2.412, 0.414], [2.727, 4.892, 1.892], [5.413, 1.488, 4.853], [3.412, 3.248, 1.803], [4.988, 6.684, 1.495], [9.685, 5.86, 2.921], [1.551, 4.951, 0.625], [3.276, 6.577, 2.081], [5.776, 0.772, 6.522], [0.672, 3.049, 2.396], [4.533, 1.936, 6.266], [4.539, 8.036, 4.381], [8.862, 9.232, 3.425], [8.25, 7.264, 7.304], [1.307, 9.422, 8.985], [9.37, 8.098, 6.504], [2.479, 0.059, 5.396], [6.281, 5.17, 1.32], [3.059, 4.101, 0.333], [2.16, 3.666, 2.932], [0.983, 4.723, 2.234], [6.553, 1.275, 1.533], [0.931, 2.27, 0.846], [2.971, 8.147, 5.185], [8.307, 1.767, 3.334], [4.542, 6.808, 3.256], [4.696, 0.524, 3.698], [2.756, 7.178, 9.217], [7.816, 9.183, 1.135], [4.409, 6.763, 9.268], [6.575, 7.447, 7.181], [5.896, 2.173, 0.108], [0.919, 9.498, 5.16], [5.692, 6.288, 8.161], [5.865, 8.057, 5.681], [4.302, 7.673, 6.062], [2.715, 8.814, 0.055], [1.455, 3.507, 9.386], [3.016, 1.169, 6.474], [1.743, 6.731, 7.958], [2.143, 7.502, 1.14], [5.339, 6.389, 6.414], [6.71, 4.474, 5.544], [3.239, 8.991, 6.826], [6.57, 5.173, 9.23], [1.317, 8.994, 0.941], [5.091, 8.876, 7.1], [2.68, 4.911, 4.695], [3.599, 1.339, 4.788], [4.365, 0.724, 7.452], [2.278, 8.332, 7.999], [2.124, 2.12, 2.074], [9.049, 6.507, 5.855], [5.517, 7.927, 8.509], [0.263, 3.871, 0.948], [9.562, 2.826, 7.516], [3.287, 5.712, 3.486], [1.295, 6.372, 9.656], [5.995, 6.097, 2.739]], "H": [[8.021, 3.315, 8.687], [5.843, 0.368, 4.421], [2.162, 1.862, 6.913], [8.287, 6.736, 4.964], [5.392, 1.82, 1.219], [2.815, 9.118, 2.928], [1.006, 0.06, 1.749], [0.484, 2.0, 4.096], [9.095, 2.37, 9.485], [6.411, 8.266, 9.279], [1.049, 0.773, 8.474], [7.726, 2.944, 1.743], [1.213, 8.736, 3.297], [7.047, 4.047, 6.619], [0.323, 6.402, 3.918], [2.108, 7.353, 4.971], [6.978, 6.792, 3.226], [2.218, 3.606, 4.157], [4.486, 3.002, 2.214], [0.358, 7.37, 5.639], [0.232, 1.362, 0.599], [8.848, 4.183, 0.643], [3.073, 2.202, 4.223], [5.035, 4.171, 3.457], [6.051, 2.385, 4.408], [4.765, 0.901, 2.596], [2.28, 1.119, 2.647], [6.747, 8.334, 4.922]], "N": [[2.765, 4.557, 6.039], [7.564, 2.047, 2.19], [0.071, 5.166, 5.869], [8.641, 8.599, 2.131], [7.587, 4.343, 4.444], [9.534, 2.638, 3.617], [8.129, 9.463, 9.441], [7.137, 0.942, 7.004], [9.582, 9.455, 6.215], [6.478, 9.553, 1.531], [3.933, 9.506, 0.504], [9.401, 6.86, 0.009], [0.466, 9.03, 3.918], [9.197, 2.52, 6.149], [5.383, 5.095, 5.5], [0.94, 3.636, 7.973], [8.57, 2.426, 8.601], [8.107, 0.629, 4.179]], "Si": [[4.085, 1.284, 9.294], [9.125, 3.82, 5.032], [7.326, 1.133, 8.695], [5.266, 8.534, 0.82], [7.787, 5.324, 2.977], [8.417, 0.955, 5.89], [1.372, 5.012, 6.988], [4.566, 4.694, 8.724], [4.326, 3.922, 6.532], [9.332, 8.391, 8.746], [8.248, 5.908, 8.68], [0.077, 7.3, 1.692]]}}, "run_times": ["melt and quenches on learned NEPs in LAMMPS, and an anneal on PET-MAD-S 1.6, 6 runs (118 to 122 atoms): 8,663 to 8,909 s each on 4 vCPUs (AMD EPYC).", "r²SCAN+rVV10 relaxation in VASP, 6 runs (118 to 122 atoms): 322 to 920 s each on 16 vCPUs (AMD EPYC, Intel Xeon).", "r²SCAN response to a field in VASP, 4 runs (118 to 122 atoms): 607 to 1,106 s each on 16 vCPUs (AMD EPYC, Intel Xeon).", "r²SCAN+rVV10 force constants in VASP, 4 runs (118 to 122 atoms): 364 to 807 s each on 16 vCPUs (AMD EPYC, Intel Xeon).", "r²SCAN+rVV10 elastic constants in VASP, 6 runs (118 to 122 atoms): 692 to 1,438 s each on 16 vCPUs (AMD EPYC, Intel Xeon).", "HSE06 levels in VASP, 4 runs (118 to 122 atoms): 55 to 100 s each on 16 vCPUs (AMD EPYC).", "r²SCAN optical spectrum in VASP, 4 runs (118 to 122 atoms): 211 to 409 s each on 16 vCPUs (AMD EPYC, Intel Xeon)."]}